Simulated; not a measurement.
{"series": "A free film of polar orthorhombic (Pca2₁) Hf0.5Zr0.5O2 with (001) faces, 6 layers of cations thick, at its crystal's own lattice, with n × (O replaced by NH) on each face of the cell", "what_changes": "the number n", "about": "These values are gathered from the members' own records, and the series may have further members that aren't given here. A pair of members is compared in the methods that have both. The methods disagree on it if two put it in opposite orders, each by more than any stated margin, and it's otherwise too close to tell if one is within that margin. Signs are counted likewise. A percentage is null where the mean size is within the margin. Agreement between methods doesn't show that they're right.", "quantities": [{"quantity": "the film's energy over the compound's usual crystal, against free NH3 and H2O at 0 K, in meV per cation", "methods_and_checks": ["Single points, in VASP unless another code is named, on r²SCAN+rVV10 structures that the learned potential PET-MAD searched, at 0 K with static nuclei. One-shot HSE06 is HSE06's energy and levels on r²SCAN+rVV10's orbitals, without self-consistency. It hasn't been checked against measurements. A search with twice the effort, from another seed, found a lower form, by over 0.02 J/m², in 3 of 34 films with an ending or moved ions that keep their phase. The largest gain was 0.09 J/m², or 8% of their mean surface energy. The records give the forms so found, but a film with no such start may have missed as much."], "members": [{"member": "n = 1", "note": "It has left its phase, as it was cut, and its middle fits the monoclinic (P2₁/c) crystal.", "r²SCAN+rVV10": 717.6, "r²SCAN": 654.8, "PBEsol": 625.6, "LDA": 699.2, "one-shot HSE06": 610.4, "HSE06": 610.1}, {"member": "n = 2", "note": "It has left its phase, as it was cut, and its middle fits the monoclinic (P2₁/c) crystal.", "r²SCAN+rVV10": 878.3, "r²SCAN": 823.9, "PBEsol": 759.8, "LDA": 827.8, "one-shot HSE06": 758.5, "HSE06": 758.2}], "agreement": {"margin": 3.0, "all methods": {"on_each_member's_sign": {"agree": 2, "disagree": 0}, "on_each_pair's_order": {"agree": 1, "disagree": 0}}, "r²SCAN against r²SCAN+rVV10": {"on_each_member's_sign": {"agree": 2, "disagree": 0}, "on_each_pair's_order": {"agree": 1, "disagree": 0}, "mean_difference": -58.6, "mean_absolute_difference_as_percent_of_the_mean_size": 7.3, "mean_absolute_difference_in_changes_between_members_as_percent_of_their_mean_size": 5.2}, "PBEsol against r²SCAN+rVV10": {"on_each_member's_sign": {"agree": 2, "disagree": 0}, "on_each_pair's_order": {"agree": 1, "disagree": 0}, "mean_difference": -105.0, "mean_absolute_difference_as_percent_of_the_mean_size": 13.2, "mean_absolute_difference_in_changes_between_members_as_percent_of_their_mean_size": 16.5}, "LDA against r²SCAN+rVV10": {"on_each_member's_sign": {"agree": 2, "disagree": 0}, "on_each_pair's_order": {"agree": 1, "disagree": 0}, "mean_difference": -34.4, "mean_absolute_difference_as_percent_of_the_mean_size": 4.3, "mean_absolute_difference_in_changes_between_members_as_percent_of_their_mean_size": 20.0}, "one-shot HSE06 against r²SCAN+rVV10": {"on_each_member's_sign": {"agree": 2, "disagree": 0}, "on_each_pair's_order": {"agree": 1, "disagree": 0}, "mean_difference": -114.0, "mean_absolute_difference_as_percent_of_the_mean_size": 14.2, "mean_absolute_difference_in_changes_between_members_as_percent_of_their_mean_size": 7.8}, "HSE06 against r²SCAN+rVV10": {"on_each_member's_sign": {"agree": 2, "disagree": 0}, "on_each_pair's_order": {"agree": 1, "disagree": 0}, "mean_difference": -114.0, "mean_absolute_difference_as_percent_of_the_mean_size": 14.3, "mean_absolute_difference_in_changes_between_members_as_percent_of_their_mean_size": 7.8}}}, {"quantity": "the film's gap, in eV", "methods_and_checks": ["Single points, in VASP unless another code is named, on r²SCAN+rVV10 structures that the learned potential PET-MAD searched, at 0 K with static nuclei. One-shot HSE06 is HSE06's energy and levels on r²SCAN+rVV10's orbitals, without self-consistency. The crystals' ionisation energies in HSE06, one-shot or self-consistent, against 9 from photoemission on oxides and GaN: 7% off on average (our mark is 10%), and 3 are too large in size; the changes between them are 71% off (mark 50%), and 24 of 27 go the right way. This missed our marks. A search with twice the effort, from another seed, found a lower form, by over 0.02 J/m², in 3 of 34 films with an ending or moved ions that keep their phase. The largest gain was 0.09 J/m², or 8% of their mean surface energy. The records give the forms so found, but a film with no such start may have missed as much. With hydrogen on the faces, the levels depend on which of several nearly tied arrangements is lowest. In 33 of our first 94 watered films with several forms, those within 0.1 eV of each other differed by over 0.5 eV in the vacuum's step, and by up to 1.9 eV, or 30% of an ionisation energy. One-shot gaps are wider than self-consistent ones by 10% in TiO2, 32% in CeO2, and within 5% of them in our other compounds that had both."], "members": [{"member": "n = 1", "note": "It has left its phase, as it was cut, and its middle fits the monoclinic (P2₁/c) crystal.", "r²SCAN+rVV10": 3.24, "one-shot HSE06": 4.21, "HSE06": 4.12}, {"member": "n = 2", "note": "It has left its phase, as it was cut, and its middle fits the monoclinic (P2₁/c) crystal.", "r²SCAN+rVV10": 3.66, "one-shot HSE06": 4.52, "HSE06": 4.39}], "agreement": {"margin": 0.05, "all methods": {"on_each_member's_sign": {"agree": 2, "disagree": 0}, "on_each_pair's_order": {"agree": 1, "disagree": 0}}, "one-shot HSE06 against r²SCAN+rVV10": {"on_each_member's_sign": {"agree": 2, "disagree": 0}, "on_each_pair's_order": {"agree": 1, "disagree": 0}, "mean_difference": 0.915, "mean_absolute_difference_as_percent_of_the_mean_size": 26.5, "mean_absolute_difference_in_changes_between_members_as_percent_of_their_mean_size": 26.2}, "HSE06 against r²SCAN+rVV10": {"on_each_member's_sign": {"agree": 2, "disagree": 0}, "on_each_pair's_order": {"agree": 1, "disagree": 0}, "mean_difference": 0.805, "mean_absolute_difference_as_percent_of_the_mean_size": 23.3, "mean_absolute_difference_in_changes_between_members_as_percent_of_their_mean_size": 35.7}}}, {"quantity": "the vacuum's level beside the polarisation's negative face, over that beside its positive one, in eV", "methods_and_checks": ["Single points, in VASP unless another code is named, on r²SCAN+rVV10 structures that the learned potential PET-MAD searched, at 0 K with static nuclei. One-shot HSE06 is HSE06's energy and levels on r²SCAN+rVV10's orbitals, without self-consistency. It hasn't been checked against measurements. A search with twice the effort, from another seed, found a lower form, by over 0.02 J/m², in 3 of 34 films with an ending or moved ions that keep their phase. The largest gain was 0.09 J/m², or 8% of their mean surface energy. The records give the forms so found, but a film with no such start may have missed as much. With hydrogen on the faces, the levels depend on which of several nearly tied arrangements is lowest. In 33 of our first 94 watered films with several forms, those within 0.1 eV of each other differed by over 0.5 eV in the vacuum's step, and by up to 1.9 eV, or 30% of an ionisation energy."], "members": [{"member": "n = 1", "note": "It has left its phase, as it was cut, and its middle fits the monoclinic (P2₁/c) crystal.", "r²SCAN+rVV10": -0.32, "r²SCAN": -0.32, "PBEsol": -0.3, "LDA": -0.31}, {"member": "n = 2", "note": "It has left its phase, as it was cut, and its middle fits the monoclinic (P2₁/c) crystal.", "r²SCAN+rVV10": -0.01, "r²SCAN": -0.01, "PBEsol": -0.01, "LDA": -0.01}], "agreement": {"margin": 0.05, "all methods": {"on_each_member's_sign": {"agree": 1, "disagree": 0, "too_close_to_tell": 1}, "on_each_pair's_order": {"agree": 1, "disagree": 0}}, "r²SCAN against r²SCAN+rVV10": {"on_each_member's_sign": {"agree": 1, "disagree": 0, "too_close_to_tell": 1}, "on_each_pair's_order": {"agree": 1, "disagree": 0}, "mean_difference": 0.0, "mean_absolute_difference_as_percent_of_the_mean_size": 0.0, "mean_absolute_difference_in_changes_between_members_as_percent_of_their_mean_size": 0.0}, "PBEsol against r²SCAN+rVV10": {"on_each_member's_sign": {"agree": 1, "disagree": 0, "too_close_to_tell": 1}, "on_each_pair's_order": {"agree": 1, "disagree": 0}, "mean_difference": 0.01, "mean_absolute_difference_as_percent_of_the_mean_size": 6.1, "mean_absolute_difference_in_changes_between_members_as_percent_of_their_mean_size": 6.5}, "LDA against r²SCAN+rVV10": {"on_each_member's_sign": {"agree": 1, "disagree": 0, "too_close_to_tell": 1}, "on_each_pair's_order": {"agree": 1, "disagree": 0}, "mean_difference": 0.005, "mean_absolute_difference_as_percent_of_the_mean_size": 3.0, "mean_absolute_difference_in_changes_between_members_as_percent_of_their_mean_size": 3.2}}}]}